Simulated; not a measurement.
{"formula": "LuGeO3Cl", "space_group": "C2/m", "property": "electric field gradients and quadrupole couplings", "method": {"name": "r²SCAN", "program": "dft", "known_error": "In our tests on 74 crystals, 83 quadrupole couplings of various elements lay typically 10% from the measured ones, and within 25% four times in five, though small ones can be far off."}, "notes": ["The gradients are for atoms at rest. Vzz is the tensor's principal value of largest size. A coupling is the size of eQVzz/h, for the isotope's tabulated quadrupole moment Q (Stone, IAEA, INDC(NDS)-0833, 2021). A site's number counts its element's sites in the structure's order.", "Spin–orbit coupling is left out, which can move the gradients at and beside Lu. In our tests it moved some heavy elements' by next to nothing, and Bi's in Bi₂Se₃ by over half.", "The remaining notes are on the crystal's structure and ground state.", "The gap in r²SCAN is typically 20 to 30% too narrow, by our tests."], "caution": "Some of these results are doubtful; see the notes after them.", "structure": {"cell": {"a": 9.488, "b": 3.817, "c": 9.595, "beta": 106.21}, "sites": [["Lu", "4i", 0.2202, 0, 0.2052], ["Ge", "4i", 0.3776, 0, 0.5594], ["O", "4i", 0.1696, 0, 0.4435], ["O", "4i", 0.3469, 0, 0.7385], ["O", "4i", 0.4202, 0, 0.3789], ["Cl", "4i", 0.1136, 0, 0.9045]], "relaxed_in": "r²SCAN", "starting_structure": "a calculated one, made by putting other elements into a structure from the Materials Project or the Crystallography Open Database and relaxing it with the learned potential PET-OMat"}, "values": {"sites": {"Lu": {"Vzz_1e21_V_per_m2": -25.9, "asymmetry": 0.55, "isotope": "175Lu", "quadrupole_coupling_size_MHz": 2184, "highest_NQR_line_MHz": 453}, "Ge": {"Vzz_1e21_V_per_m2": 8.2, "asymmetry": 0.91, "isotope": "73Ge", "quadrupole_coupling_size_MHz": 38.9, "highest_NQR_line_MHz": 6.03}, "O1": {"Vzz_1e21_V_per_m2": -7.75, "asymmetry": 0.55, "isotope": "17O", "quadrupole_coupling_size_MHz": 4.8, "highest_NQR_line_MHz": 1.37}, "O2": {"Vzz_1e21_V_per_m2": 7.62, "asymmetry": 0.21, "isotope": "17O", "quadrupole_coupling_size_MHz": 4.71, "highest_NQR_line_MHz": 1.4}, "O3": {"Vzz_1e21_V_per_m2": -8.03, "asymmetry": 0.76, "isotope": "17O", "quadrupole_coupling_size_MHz": 4.97, "highest_NQR_line_MHz": 1.37}, "Cl": {"Vzz_1e21_V_per_m2": 1.01, "asymmetry": 0.67, "Vzz_axis": "at 27° to its shortest bond (to Lu)", "isotope": "35Cl", "quadrupole_coupling_size_MHz": 1.99, "highest_NQR_line_MHz": 1.07}}}, "ground_state": {"method": "r²SCAN", "program": "dft", "energy_above_hull_meV_per_atom": 32, "magnetic_order": "none"}, "notes_on_the_results": {"notes": ["By Löwdin's projections, Cl's p orbital along the axis of Vzz holds 1.80 electrons, and the two across it 1.82 each on average. These counts move charge from anions to cations, so they compare only between sites with like neighbours, and to about 0.03 electron. In our tests an imbalance of under 0.2 electron followed the gradient poorly.", "Where the asymmetry is near 1, Vzz's sign and axis say little."]}, "run_times": {"this_property": ["r²SCAN single point with electric field gradients (12 atoms, 240 k-points): 29 s on 4 vCPUs (Intel Xeon).", "r²SCAN single point (12 atoms, 240 k-points): 43 s on 4 vCPUs (Intel Xeon).", "Together these used 4.8 vCPU-minutes."]}}